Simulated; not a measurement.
{"formula": "V2MnAl", "space_group": "Immm", "property": "magnetic ground state among collinear orders", "method": {"name": "r²SCAN", "program": "dft", "known_error": "On metals of V to Ni other than oxides and halides in our tests, it told rightly whether a magnet has a net moment or is an antiferromagnet in 82 of 96, made strong magnets' net moments 14% too large on average, and gave moments to 13 of 22 that have no magnetic order. Its competing phases and elements may have used any of our builds. Put on one zero, their energies agreed within 0.13 meV per atom in nine of ten, but about one magnetic run in fifty ended in another state."}, "notes": ["The moments are spins alone, and a site's is that within a sphere whose radius is about 0.4 of its atom's shortest bond.", "Plain r²SCAN's moments in the antiferromagnetic metals that we tested were about right where the measured ones are large, but 1 to 2 μB too high where those are about 2 μB or less. Plain r²SCAN also gives moments, small or large, to many metals that have no magnetic order."], "caution": "Some of these results are doubtful; see the notes after them.", "structure": {"cell": {"a": 3.06, "b": 4.208, "c": 8.484}, "sites": [["V", "4i", 0, 0, 0.2386], ["Mn", "2b", 0, 0.5, 0.5], ["Al", "2d", 0.5, 0, 0.5]], "relaxed_in": "r²SCAN", "starting_structure": "a calculated one from the Alexandria database"}, "values": {"magnetic_order": "antiferromagnetic", "kind_of_order_is_decided_in_this_method": true, "net_moment_μB_per_formula_unit": 0.0, "site_moments_μB": {"V": [1.41, -1.41], "Mn": [2.76, -2.76], "Al": [0.04, -0.04]}, "list_of_orders": [{"order": "the ground state's order (spins opposed in all of the Mn–V pairs at 2.54 Å, all of the V–V pairs at 2.61 Å and none of the Mn–Mn pairs at 3.06 Å)", "energy_meV_per_magnetic_atom": -99}, {"order": "Mn opposed to V (spins opposed in all of the Mn–V pairs at 2.54 Å, none of the V–V pairs at 2.61 Å and none of the Mn–Mn pairs at 3.06 Å) (1.0 μB on V)", "energy_meV_per_magnetic_atom": 0}, {"order": "spins opposed in all of the Mn–Mn pairs at 3.06 Å (no moment on V)", "energy_meV_per_magnetic_atom": 56}]}, "ground_state": {"method": "r²SCAN", "program": "dft", "energy_above_hull_meV_per_atom": 53}, "notes_on_the_results": {"notes": ["By their coarse meshes of k-points, the list's energies can be several meV off.", "Spins are opposed in all of the Mn–V pairs at 2.54 Å and in all of the V–V pairs at 2.61 Å. The spins form alternating (100) layers, 1.5 Å apart.", "This is the lowest state found from 24 collinear starts. The list's distances and energies, per V or Mn atom, are from rougher runs with fewer k-points, on one structure close to the final one. With the two compared states relaxed and with the full k-points, this state lies 87 meV per V or Mn atom below the state whose large Mn spins are parallel.", "In the relaxed state with parallel spins, an ion's moment is under half of its size here, so that difference isn't a coupling of the spins."]}}